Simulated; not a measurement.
{"formula": "Mn3Cr5O16", "space_group": "Cm", "property": "magnetic ground state among collinear orders", "method": {"name": "r²SCAN+U (U = 1.7 eV on Mn and 1 eV on Cr)", "program": "dft", "known_error": "On oxides and halides with a U in our tests, it told rightly whether a magnet has a net moment or is an antiferromagnet in 158 of 184, missed measured ordered moments by 0.3 μB on average, and gave an order to 10 of 11 that really have none. Its competing phases and elements may have used any of our builds. Put on one zero, their energies agreed within 0.13 meV per atom in nine of ten, but about one magnetic run in fifty ended in another state."}, "notes": ["The moments are spins alone, and a site's is that within a sphere whose radius is about 0.4 of its atom's shortest bond.", "A label such as Mn1 counts that element's sites, in the structure's order.", "The polarisation is averaged over about 0.1 eV."], "caution": "Some of these results are doubtful; see the notes after them.", "values": {"magnetic_order": "ferromagnetic", "kind_of_order_is_decided_in_this_method": true, "net_moment_μB_per_formula_unit": 19.0, "magnetisation_T": 0.9, "site_moments_μB": {"Mn1": 2.7, "Mn2": 2.69, "Cr1": 1.83, "Cr2": 2.01, "Cr3": 1.85, "Cr4": 1.82, "O1": -0.11, "O4": -0.19, "O6": -0.09, "O7": -0.19, "O9": -0.17, "O10": -0.14, "O11": -0.1, "O12": -0.11}, "spin_polarisation_at_fermi_level_percent": 100, "whole_band_gap_of_the_insulating_spin_eV": 3.22, "list_of_orders": [{"order": "parallel spins", "energy_meV_per_magnetic_atom": 0}, {"order": "spins opposed in none of the Mn2–Mn2 pairs at 2.81 Å, none of the Cr4–Mn1 pairs at 2.85 Å, none of the Cr1–Mn2 pairs at 2.86 Å, none of the Cr3–Mn1 pairs at 2.87 Å, all of the Cr2–Mn2 pairs at 2.90 Å and none of the Cr1–Cr3 pairs at 3.41 Å", "energy_meV_per_magnetic_atom": 12.9}, {"order": "spins opposed in none of the Mn2–Mn2 pairs at 2.81 Å, none of the Cr4–Mn1 pairs at 2.85 Å, none of the Cr1–Mn2 pairs at 2.86 Å, all of the Cr3–Mn1 pairs at 2.87 Å, none of the Cr2–Mn2 pairs at 2.90 Å and none of the Cr1–Cr3 pairs at 3.41 Å", "energy_meV_per_magnetic_atom": 17.6}, {"order": "spins opposed in all of the Mn2–Mn2 pairs at 2.81 Å, none of the Cr4–Mn1 pairs at 2.85 Å, half of the Cr1–Mn2 pairs at 2.86 Å, none of the Cr3–Mn1 pairs at 2.87 Å, half of the Cr2–Mn2 pairs at 2.90 Å and none of the Cr1–Cr3 pairs at 3.41 Å", "energy_meV_per_magnetic_atom": 17.8}, {"order": "Cr opposed to Mn (spins opposed in none of the Mn2–Mn2 pairs at 2.81 Å, all of the Cr4–Mn1 pairs at 2.85 Å, all of the Cr1–Mn2 pairs at 2.86 Å, all of the Cr3–Mn1 pairs at 2.87 Å, all of the Cr2–Mn2 pairs at 2.90 Å and none of the Cr1–Cr3 pairs at 3.41 Å)", "energy_meV_per_magnetic_atom": 48}]}, "structure": {"cell": {"a": 9.911, "b": 5.704, "c": 8.719, "beta": 90.33}, "sites": [["Mn", "2a", 0, 0, 0], ["Mn", "4b", 0.0867, 0.2535, 0.4974], ["Cr", "2a", 0.336, 0, 0.4886], ["Cr", "2a", 0.5052, 0, 0.7719], ["Cr", "2a", 0.8407, 0, 0.2739], ["Cr", "4b", 0.2522, 0.2473, 0.9918], ["O", "2a", 0.0022, 0, 0.3868], ["O", "2a", 0.1685, 0, 0.1039], ["O", "2a", 0.1688, 0, 0.6025], ["O", "2a", 0.3439, 0, 0.8924], ["O", "2a", 0.5095, 0, 0.3834], ["O", "2a", 0.6518, 0, 0.6236], ["O", "2a", 0.7006, 0, 0.1232], ["O", "2a", 0.84, 0, 0.884], ["O", "4b", 0.0886, 0.2548, 0.8895], ["O", "4b", 0.2579, 0.2517, 0.3886], ["O", "4b", 0.411, 0.2829, 0.125], ["O", "4b", 0.4338, 0.215, 0.6225]], "relaxed_in": "r²SCAN+U (U = 1.7 eV on Mn and 1 eV on Cr)", "starting_structure": "a calculated one from the Materials Project"}, "ground_state": {"method": "r²SCAN+U", "program": "dft", "energy_above_hull_meV_per_atom": 102}, "notes_on_the_results": {"notes": ["By their coarse meshes of k-points, the list's energies can be several meV off.", "This is the lowest state found from 56 collinear starts. The list's distances and energies, per Mn or Cr atom, are from rougher runs with fewer k-points, on the structure relaxed from parallel spins. With the two compared states relaxed and with the full k-points, the best other state lies 12.4 meV per Mn or Cr atom higher. The list leaves out further states, from +21 up.", "The electrons with a U may settle in several states, and this is the lowest that a search found in this cell.", "It is a half-metal, with its gap in the minority spin.", "The crystal comes out as a metal with its U, which suits insulators: a U favours moments, and an order of charges or orbitals that would open a gap can be missed."]}}